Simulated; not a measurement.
{"material": "Tl(0001) on N-ended Ta₂N(−12−11) (ε-Fe₂N structure)", "family": "metal films on conducting carbides and nitrides", "design": {"metal": "Tl(0001)", "substrate": "Ta2N(-12-11):N"}, "interface": "Tl(0001) on N-ended Ta₂N(−12−11) (ε-Fe₂N structure)", "metal_structure": "hcp", "model": "A clean film on a clean face, at 0 K. It is strained to a common cell with at least six of its atoms to a layer, and never to a smaller one or a multiple of that, even where the two lattices match, so it usually meets the face at many different sites. The work of adhesion is the work to part them, or twice the metal's surface energy if that is less. The contact angle follows from it by the Young–Dupré equation.", "method": "r²SCAN+rVV10 with PAW at 450 eV, in the DFT code. The learned potential PET-MAD searched for the face's reconstruction and the film's placing, and DFT relaxed the lowest that it found, with the ceramic's lower half held and the film's outer layers rigid. There is no dipole correction. Each material's crystal and surface energy, and an insulator's band edges, were calculated once beforehand, and aren't among this design's timed runs.", "check_against_measurements": {"summary": "The work of adhesion was compared with published wetting, mostly read at second hand (Samsonov 1980, Xiao 1996, Nicholas 1998, Frage 2002, and others). Nearly all is of liquid drops, whose works were divided by 0.78, the median ratio of the liquids' measured tensions to the calculated surface energies. Only six pairs on these crystals were scored, too few for a verdict. Changes between Ag, Cu, Co and Ni on TiN were 0.89 J/m² off, against 1.68 for predicting none. The one change of substrate was 2.7 J/m² off, against a single doubtful angle for Co on ZrN, so the least change is supported only for a change of metal. On TiN and TiC, Ag, Cu, Co and Sn came out 0.5 to 1.2 J/m² too high. Pairs that reacted in the laboratory or were disputed were left out, though some are allowed here, such as Co on TiC. The angle was not scored, and the height is unchecked. Those six are all on the rock salt structure. Two that were found later, Cu on Mo₂C and Ag on Ti₂SnC, were missed by 0.1 and 0.2 J/m². The second was calculated to wet fully, so its value is just twice silver's surface energy. The other structures are unchecked, as are films of Sb, Bi and compounds.", "properties": {"work of adhesion": {"bar": "missed, with an error in a change of 1.30 J/m² where at most 0.45 was allowed, on 4 independent changes where 8 were needed", "least_change_taken_as_resolved": "1.5 J/m²"}}}, "warnings": ["This face's ending names its highest atoms, or an ionic crystal's highest cation, which needn't make up its whole outer plane.", "To fit the cell, the film is strained by over 7% in one direction, far more than a thick film would hold. The work to part is that strained film's, while the metal's surface energy, which sets the contact angle and caps the work of adhesion, is the unstrained one."], "work_of_adhesion_J_per_m2": 0.94, "work_to_part_J_per_m2": 1.42, "work_to_part_before_sides_relax_J_per_m2": 1.68, "work_to_part_by_PET_MAD_J_per_m2": 1.13, "given_back_as_sides_relax_J_per_m2": {"film": 0.11, "ceramic": 0.15}, "contact_angle_degrees": 0, "metal_surface_energy_J_per_m2": 0.47, "ceramic_surface_energy_mean_of_both_faces_J_per_m2": 2.78, "first_layer_above_highest_ceramic_atom_angstrom": 1.81, "first_layer_to_nearest_ceramic_atom": {"Tl–Ta": {"least_angstrom": 3.03, "mean_angstrom": 3.2, "film_atoms": 10, "film_atoms_near_the_least": 8, "near_means_within_angstrom": 0.35}, "Tl–N": {"least_angstrom": 2.54, "mean_angstrom": 3.0, "film_atoms": 10, "film_atoms_near_the_least": 3, "near_means_within_angstrom": 0.35}}, "in_the_top_angstrom_of_a_cell_of_the_bare_face": "3 N and 2 Ta", "area_angstrom2": 102.1, "film_principal_strains": [0.0458, -0.0738], "angle_as_laid_between_film_shortest_in_plane_bond_and_face_shortest_repeat_degrees": 0.0, "k_mesh": [4, 2, 1], "crystals": ["Ta₂N is indexed in P-31m, with a = 5.279 Å, c = 4.921 Å, as DFT relaxed it. It started from the Materials Project's entry mp-1079438, which PET-MAD relaxed first."], "structure_relaxed_by_PET_MAD": {"cell_angstrom": [[1.424, 7.075, 0.0], [-14.433, 0.0, 0.0], [0.0, 0.0, 29.677]], "elements": ["Ta", "Ta", "Ta", "Ta", "Ta", "Ta", "N", "N", "N", "N", "Ta", "Ta", "Ta", "Ta", "Ta", "Ta", "N", "N", "Ta", "Ta", "Ta", "Ta", "Ta", "Ta", "N", "N", "N", "N", "Ta", "Ta", "Ta", "Ta", "Ta", "Ta", "N", "N", "Ta", "Ta", "Ta", "Ta", "Ta", "Ta", "N", "N", "N", "N", "Ta", "Ta", "Ta", "Ta", "Ta", "Ta", "N", "N", "Ta", "Ta", "Ta", "Ta", "Ta", "Ta", "N", "N", "N", "N", "Ta", "Ta", "Ta", "Ta", "Ta", "Ta", "N", "N", "Tl", "Tl", "Tl", "Tl", "Tl", "Tl", "Tl", "Tl", "Tl", "Tl", "Tl", "Tl", "Tl", "Tl", "Tl", "Tl", "Tl", "Tl", "Tl", "Tl", "Tl", "Tl", "Tl", "Tl", "Tl", "Tl", "Tl", "Tl", "Tl", "Tl", "Tl", "Tl", "Tl", "Tl", "Tl", "Tl", "Tl", "Tl", "Tl", "Tl"], "positions_angstrom": [[-5.259, 1.602, 5.676], [-12.475, 1.602, 5.676], [0.049, 3.865, 5.649], [-7.167, 3.865, 5.649], [-1.993, 6.359, 5.649], [-9.209, 6.359, 5.649], [-0.21, 1.796, 5.5], [-7.426, 1.796, 5.5], [-4.072, 6.513, 5.501], [-11.288, 6.513, 5.501], [-4.311, 4.387, 5.88], [-11.527, 4.387, 5.88], [-2.342, 1.981, 5.88], [-9.558, 1.981, 5.88], [1.061, 6.776, 5.95], [-6.156, 6.776, 5.95], [-0.458, 5.533, 6.813], [-7.674, 5.533, 6.813], [-1.964, 4.3, 7.81], [-9.181, 4.3, 7.81], [-0.057, 1.908, 7.843], [-7.274, 1.908, 7.843], [-3.933, 6.642, 7.844], [-11.15, 6.642, 7.844], [-4.104, 4.486, 7.971], [-11.32, 4.486, 7.971], [-2.204, 2.166, 7.97], [-9.42, 2.166, 7.97], [-2.381, 0.018, 8.198], [-9.597, 0.018, 8.198], [-6.243, 4.736, 8.197], [-13.46, 4.736, 8.197], [-4.323, 2.368, 8.208], [-11.54, 2.368, 8.208], [-5.792, 1.166, 9.18], [-13.009, 1.166, 9.18], [1.377, 7.033, 10.178], [-5.841, 7.036, 10.184], [-3.91, 4.668, 10.155], [-11.128, 4.658, 10.157], [-1.984, 2.329, 10.158], [-9.209, 2.322, 10.156], [-2.184, 0.197, 10.366], [-9.404, 0.187, 10.365], [-6.041, 4.894, 10.366], [-13.257, 4.896, 10.37], [-6.262, 2.76, 10.508], [-13.48, 2.765, 10.511], [-4.318, 0.392, 10.506], [-11.535, 0.396, 10.504], [-0.961, 5.13, 10.6], [-8.178, 5.119, 10.599], [-2.471, 3.894, 11.535], [-9.689, 3.882, 11.55], [-3.988, 2.652, 12.41], [-11.204, 2.642, 12.429], [-2.039, 0.357, 12.531], [-9.255, 0.322, 12.524], [-5.862, 5.003, 12.527], [-13.082, 5.02, 12.538], [-6.069, 2.865, 12.725], [-13.286, 2.872, 12.724], [-4.18, 0.576, 12.725], [-11.398, 0.565, 12.72], [-2.95, 5.551, 12.795], [-10.206, 5.551, 12.774], [-0.95, 3.105, 12.817], [-8.162, 3.063, 12.793], [-6.309, 0.74, 12.859], [-13.527, 0.76, 12.859], [0.866, 6.642, 13.623], [-6.331, 6.614, 13.63], [-14.677, 5.13, 15.447], [-13.65, 8.786, 15.634], [-16.813, 7.505, 15.604], [-19.719, 6.058, 15.901], [-16.191, 10.802, 15.203], [-19.274, 9.71, 15.746], [-22.385, 8.584, 15.425], [-11.033, 6.902, 15.741], [-21.446, 12.076, 15.138], [-10.344, 10.677, 15.431], [-11.314, 5.063, 18.516], [-10.583, 8.602, 18.526], [-13.82, 7.11, 18.396], [-16.96, 5.732, 18.552], [-13.024, 10.694, 18.549], [-16.202, 9.419, 18.325], [-19.416, 7.9, 18.67], [-22.567, 6.452, 18.1], [-18.773, 11.36, 18.728], [-21.903, 10.042, 18.379], [-13.36, 4.971, 21.419], [-12.648, 8.509, 21.419], [-15.82, 7.094, 21.419], [-18.991, 5.679, 21.419], [-15.107, 10.631, 21.419], [-18.279, 9.216, 21.419], [-21.45, 7.801, 21.419], [-10.189, 6.386, 21.419], [-20.738, 11.338, 21.419], [-9.476, 9.924, 21.419], [-11.483, 4.736, 24.177], [-10.771, 8.273, 24.177], [-13.943, 6.858, 24.177], [-17.114, 5.443, 24.177], [-13.23, 10.395, 24.177], [-16.402, 8.98, 24.177], [-19.574, 7.565, 24.177], [-22.745, 6.15, 24.177], [-18.861, 11.103, 24.177], [-22.033, 9.688, 24.177]]}, "structure_relaxed_by_DFT": {"cell_angstrom": [[1.424, 7.075, 0.0], [-14.433, 0.0, 0.0], [0.0, 0.0, 29.677]], "elements": ["Ta", "Ta", "Ta", "Ta", "Ta", "Ta", "N", "N", "N", "N", "Ta", "Ta", "Ta", "Ta", "Ta", "Ta", "N", "N", "Ta", "Ta", "Ta", "Ta", "Ta", "Ta", "N", "N", "N", "N", "Ta", "Ta", "Ta", "Ta", "Ta", "Ta", "N", "N", "Ta", "Ta", "Ta", "Ta", "Ta", "Ta", "N", "N", "N", "N", "Ta", "Ta", "Ta", "Ta", "Ta", "Ta", "N", "N", "Ta", "Ta", "Ta", "Ta", "Ta", "Ta", "N", "N", "N", "N", "Ta", "Ta", "Ta", "Ta", "Ta", "Ta", "N", "N", "Tl", "Tl", "Tl", "Tl", "Tl", "Tl", "Tl", "Tl", "Tl", "Tl", "Tl", "Tl", "Tl", "Tl", "Tl", "Tl", "Tl", "Tl", "Tl", "Tl", "Tl", "Tl", "Tl", "Tl", "Tl", "Tl", "Tl", "Tl", "Tl", "Tl", "Tl", "Tl", "Tl", "Tl", "Tl", "Tl", "Tl", "Tl", "Tl", "Tl"], "positions_angstrom": [[-5.259, 1.602, 5.676], [-12.475, 1.602, 5.676], [0.049, 3.865, 5.649], [-7.167, 3.865, 5.649], [-1.993, 6.359, 5.649], [-9.209, 6.359, 5.649], [-0.21, 1.796, 5.5], [-7.426, 1.796, 5.5], [-4.072, 6.513, 5.501], [-11.288, 6.513, 5.501], [-4.311, 4.387, 5.88], [-11.527, 4.387, 5.88], [-2.342, 1.981, 5.88], [-9.558, 1.981, 5.88], [1.061, 6.776, 5.95], [-6.156, 6.776, 5.95], [-0.458, 5.533, 6.813], [-7.674, 5.533, 6.813], [-1.964, 4.3, 7.81], [-9.181, 4.3, 7.81], [-0.057, 1.908, 7.843], [-7.274, 1.908, 7.843], [-3.933, 6.642, 7.844], [-11.15, 6.642, 7.844], [-4.104, 4.486, 7.971], [-11.32, 4.486, 7.971], [-2.204, 2.166, 7.97], [-9.42, 2.166, 7.97], [-2.381, 0.018, 8.198], [-9.597, 0.018, 8.198], [-6.243, 4.736, 8.197], [-13.46, 4.736, 8.197], [-4.323, 2.368, 8.208], [-11.54, 2.368, 8.208], [-5.792, 1.166, 9.18], [-13.009, 1.166, 9.18], [1.382, 7.036, 10.185], [-5.835, 7.041, 10.182], [-3.899, 4.679, 10.138], [-11.119, 4.672, 10.14], [-1.969, 2.334, 10.145], [-9.203, 2.331, 10.138], [-2.168, 0.179, 10.366], [-9.389, 0.173, 10.357], [-6.052, 4.915, 10.362], [-13.267, 4.913, 10.368], [-6.237, 2.771, 10.5], [-13.455, 2.767, 10.504], [-4.31, 0.425, 10.502], [-11.527, 0.416, 10.498], [-0.966, 5.123, 10.555], [-8.185, 5.115, 10.543], [-2.454, 3.905, 11.545], [-9.681, 3.894, 11.547], [-3.986, 2.65, 12.355], [-11.195, 2.64, 12.394], [-2.015, 0.351, 12.508], [-9.229, 0.344, 12.487], [-5.842, 5.047, 12.498], [-13.072, 5.037, 12.509], [-6.048, 2.919, 12.684], [-13.274, 2.89, 12.673], [-4.156, 0.588, 12.694], [-11.365, 0.57, 12.671], [-2.989, 5.57, 12.746], [-10.22, 5.563, 12.744], [-0.936, 3.072, 12.78], [-8.15, 3.066, 12.753], [-6.316, 0.761, 12.833], [-13.531, 0.75, 12.833], [0.861, 6.632, 13.616], [-6.351, 6.629, 13.61], [-14.72, 5.001, 15.298], [-13.634, 8.708, 15.511], [-16.757, 7.349, 15.61], [-19.691, 6.004, 15.811], [-16.23, 10.737, 15.169], [-19.267, 9.582, 15.638], [-22.439, 8.695, 15.304], [-10.975, 6.894, 15.6], [-21.324, 12.125, 15.044], [-10.306, 10.836, 15.237], [-11.216, 4.927, 18.274], [-10.468, 8.516, 18.266], [-13.758, 6.826, 18.102], [-16.923, 5.463, 18.365], [-12.94, 10.465, 18.398], [-16.098, 9.14, 18.264], [-19.34, 7.737, 18.485], [-22.474, 6.354, 18.013], [-18.647, 11.16, 18.468], [-21.781, 9.961, 18.237], [-13.386, 5.018, 21.096], [-12.674, 8.555, 21.096], [-15.846, 7.14, 21.096], [-19.017, 5.725, 21.096], [-15.133, 10.678, 21.096], [-18.305, 9.263, 21.096], [-21.476, 7.848, 21.096], [-10.215, 6.433, 21.096], [-20.764, 11.385, 21.096], [-9.502, 9.97, 21.096], [-11.509, 4.782, 23.854], [-10.797, 8.319, 23.854], [-13.969, 6.904, 23.854], [-17.14, 5.49, 23.854], [-13.256, 10.442, 23.854], [-16.428, 9.027, 23.854], [-19.6, 7.612, 23.854], [-22.771, 6.197, 23.854], [-18.887, 11.149, 23.854], [-22.059, 9.734, 23.854]]}, "work_of_adhesion_is_capped": "The calculated work to part is larger than the metal's own work of cohesion, so the work of adhesion is the latter. The work to part is the interface's, and a margin of under about 0.1 J/m² doesn't settle which would break first.", "run_times": ["search of a film's placings with PET-MAD (112 atoms): 91 s on 16 vCPUs (AMD EPYC).", "r²SCAN+rVV10 relaxation of a slab, 5 runs (40 to 112 atoms): 94 to 374 s each on 16 vCPUs (AMD EPYC)."]}